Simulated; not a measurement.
{"formula": "C14H12O5", "space_group": "P-1", "property": "relaxed structure and formation energy", "method": {"name": "r²SCAN+rVV10", "program": "dft", "known_error": "On molecular and organic crystals with hydrogen in our tests, none with a Hubbard U, it put 14 formation energies 0.1 eV per atom below their measured enthalpies, and made volumes 5% too small, on average. Its competing phases and elements may have used any of our builds. Put on one zero, their energies agreed within 0.13 meV per atom in nine of ten, but about one magnetic run in fifty ended in another state."}, "notes": ["The hull is built from a list of measured and predicted phases of these elements, in the same method. Most of those were relaxed by a learned potential and then loosely by DFT, which in a few left the potential's cell as it was.", "The formation energy leaves out zero-point energy, which matters with so much hydrogen.", "The cohesive energy is relative to free atoms, and not to free molecules.", "An organic compound can lie far above the hull and still keep, since its bonds change only over high barriers.", "The groups are judged by their atoms' distances, and leave out bonds to metals.", "A label such as C1 counts that element's sites, in the structure's order.", "The formation energy is relative to graphite, H₂ molecules and O₂ molecules.", "Our list of phases has no other structure of this formula, so none was compared.", "In a crystal of molecules, the gap in r²SCAN+rVV10 was typically 35 to 45% narrower than by G₀W₀ in our tests."], "values": {"formation_energy_eV_per_atom": -0.321, "energy_above_hull_meV_per_atom": 216, "cohesive_energy_eV_per_atom": 5.17, "band_gap_eV": 2.81, "gap_is_direct": false, "least_direct_gap_eV": 2.85, "density_g_per_cm3": 1.54, "volume_Å3_per_atom": 9.06, "magnetic_order": "none", "covalent_groups_of_non_metals_per_formula_unit": {"C14H12O5": 1}, "dimensions_of_bonding": 0, "is_polar": false, "nearest_neighbours_Å": {"C–H": 1.08, "C–O": 1.21, "C–C": 1.36}, "neighbours": {"C1 and C4": "1 O at 1.22 to 1.36 Å and 2 C at 1.40 to 1.50 Å", "C2, C3 and C7": "3 C at 1.36 to 1.49 Å", "C5, C9 and C14": "3 H at 1.09 Å and 1 C at 1.49 to 1.50 Å", "C6, C10 and C11": "1 H at 1.08 Å and 2 C at 1.36 to 1.43 Å (C–C–C 119 to 122°)", "C8": "1 O at 1.38 Å and 2 C at 1.39 Å", "C12 and C13": "2 O (1 at 1.21 and 1 at 1.36 to 1.39 Å) and 1 C at 1.43 to 1.49 Å", "H1, H2, H3, H4, H5, H6, H7, H8, H9, H10, H11 and H12": "1 C at 1.08 to 1.09 Å", "O1, O4 and O5": "1 C at 1.21 to 1.22 Å", "O2 and O3": "2 C at 1.36 to 1.39 Å (118 to 122° apart)"}, "lowest_mixture_of_other_formulas": [{"formula": "H2O", "space_group": "R-3", "share_of_atoms": 0.484, "formation_energy_eV_per_atom": -1.067, "structure_is_from": "the Materials Project"}, {"formula": "C", "share_of_atoms": 0.435}, {"formula": "CH4", "space_group": "I-43m", "share_of_atoms": 0.081, "formation_energy_eV_per_atom": -0.258, "structure_is_from": "the Materials Project"}], "energy_above_that_mixture_meV_per_atom": 216}, "structure": {"cell": {"a": 8.105, "b": 8.142, "c": 9.18, "alpha": 88.22, "beta": 97.92, "gamma": 110.49}, "sites": [["C", "2i", 0.0205, 0.1816, 0.1738], ["C", "2i", 0.0262, 0.818, 0.6744], ["C", "2i", 0.0328, 0.3056, 0.5758], ["C", "2i", 0.0786, 0.3065, 0.4339], ["C", "2i", 0.1002, 0.4441, 0.83], ["C", "2i", 0.1236, 0.8247, 0.3914], ["C", "2i", 0.1473, 0.4403, 0.6794], ["C", "2i", 0.1795, 0.9447, 0.6347], ["C", "2i", 0.2104, 0.2141, 0.155], ["C", "2i", 0.2298, 0.9491, 0.4956], ["C", "2i", 0.2946, 0.562, 0.6365], ["C", "2i", 0.3386, 0.5643, 0.4905], ["C", "2i", 0.4421, 0.0903, 0.7918], ["C", "2i", 0.471, 0.7553, 0.1065], ["H", "2i", 0.0302, 0.5423, 0.1752], ["H", "2i", 0.0887, 0.3209, 0.8858], ["H", "2i", 0.1628, 0.8292, 0.2827], ["H", "2i", 0.2107, 0.1282, 0.0664], ["H", "2i", 0.1976, 0.5536, 0.8949], ["H", "2i", 0.2885, 0.1926, 0.255], ["H", "2i", 0.2721, 0.3506, 0.1238], ["H", "2i", 0.3501, 0.0511, 0.4713], ["H", "2i", 0.3289, 0.7074, 0.1126], ["H", "2i", 0.3823, 0.6688, 0.7087], ["H", "2i", 0.5271, 0.6529, 0.1334], ["H", "2i", 0.5094, 0.2, 1.0056], ["O", "2i", 0.0959, 0.849, 0.9316], ["O", "2i", 0.2233, 0.4338, 0.393], ["O", "2i", 0.2749, 0.08, 0.7339], ["O", "2i", 0.4643, 0.6697, 0.4412], ["O", "2i", 0.4946, 0.0177, 0.2337]], "relaxed_in": "r²SCAN+rVV10", "before_relaxation": {"source": "a measured one from the Crystallography Open Database", "space_group": "P-1", "cell": {"a": 8.198, "b": 8.504, "c": 9.644, "alpha": 90.21, "beta": 97.76, "gamma": 111.69}, "sites": [["C", "2i", 0.0155, 0.1857, 0.1786], ["C", "2i", 0.0288, 0.8172, 0.6749], ["C", "2i", 0.0343, 0.3014, 0.5672], ["C", "2i", 0.0747, 0.3046, 0.4306], ["C", "2i", 0.1127, 0.4338, 0.8169], ["C", "2i", 0.1181, 0.8297, 0.4046], ["C", "2i", 0.1515, 0.4353, 0.669], ["C", "2i", 0.1786, 0.9441, 0.6393], ["C", "2i", 0.1973, 0.1967, 0.1594], ["C", "2i", 0.2241, 0.9518, 0.5054], ["C", "2i", 0.2915, 0.5571, 0.6282], ["C", "2i", 0.3325, 0.5614, 0.4868], ["C", "2i", 0.4432, 0.0847, 0.7935], ["C", "2i", 0.465, 0.7647, 0.1076], ["H", "2i", 0.0023, 0.561, 0.1832], ["H", "2i", 0.1145, 0.3314, 0.8574], ["H", "2i", 0.1486, 0.8345, 0.3148], ["H", "2i", 0.1881, 0.1088, 0.0925], ["H", "2i", 0.201, 0.5299, 0.8709], ["H", "2i", 0.2594, 0.183, 0.2475], ["H", "2i", 0.2612, 0.3052, 0.1259], ["H", "2i", 0.3251, 0.0385, 0.4844], ["H", "2i", 0.3423, 0.7494, 0.084], ["H", "2i", 0.3657, 0.6427, 0.6938], ["H", "2i", 0.4737, 0.6661, 0.1508], ["H", "2i", 0.4803, 0.2187, 0.9759], ["O", "2i", 0.0952, 0.8258, 0.9206], ["O", "2i", 0.2182, 0.4331, 0.3918], ["O", "2i", 0.2778, 0.0761, 0.7393], ["O", "2i", 0.456, 0.6654, 0.4423], ["O", "2i", 0.4986, 0.0178, 0.237]]}}, "measured": ["Measured at 298 K: a = 8.198 Å, b = 8.504 Å, c = 9.644 Å, α = 90.21°, β = 97.76° and γ = 111.69° (Yang et al., Acta Crystallographica E, 2011; COD 2233018). The relaxed volume is 9.1% smaller. In the measured cell, the relaxed fractional coordinates put every atom but H within 0.23 Å of its measured place, and every H within 0.54 Å. A measured place of H is often rough, above all where it was found with X-rays, which hardly see H and put it too near the atom that it is bonded to."], "notes_on_the_results": {"notes": ["DFT reaches this structure both by itself and after a learned potential has taken the relaxation's first steps. No distortion of lower symmetry was looked for, except any that an order of spins or orbitals brings, so the crystal may be unstable against one.", "Its volume ends 9% smaller than in the measured structure from which it began. The calculation leaves out thermal and zero-point expansion.", "The strongest bonds, judged by their lengths, form separate C₁₄H₁₂O₅ groups, and the shortest contact between those is H–H at 2.31 Å. Between atoms other than H it is C–O at 2.85 Å.", "No moments survive from a start with parallel spins.", "The band gap is indirect, from the zone-boundary point k = (0, 0, 0.5) to the zone-boundary point k = (0.5, 0, 0). The least direct gap lies at Γ. Here k is in the reciprocal axes of the conventional cell."]}, "run_times": {"relaxation_and_ground_state": ["The learned potential PET-MAD, first guess at the structure, which DFT may not use (62 atoms): 47 s on 4 vCPUs (AMD EPYC).", "r²SCAN+rVV10 single point, 2 runs (62 atoms, spin-polarised): 14 s (18 k-points) and 18 s (3×3×3 k-mesh) on 16 vCPUs (AMD EPYC).", "r²SCAN+rVV10 relaxation, 5 runs (62 atoms): from 9 s (18 k-points, 2 steps) to 48 s (3×3×3 k-mesh, 16 steps) on 16 vCPUs (AMD EPYC), summing to 2.2 min.", "r²SCAN+rVV10 single point with band energies, 2 runs (62 atoms, 3×3×3 k-mesh): 17 s (bands at 36 k-points) and 30 s (bands at 107 k-points) on 16 vCPUs (AMD EPYC).", "Together these used 60 vCPU-minutes."]}}